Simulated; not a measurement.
{"formula": "CsAlBr4", "space_group": "Pnma", "property": "electric field gradients and quadrupole couplings", "method": {"name": "r²SCAN+rVV10", "program": "dft", "known_error": "In our tests on 74 crystals, 83 quadrupole couplings of various elements lay typically 10% from the measured ones, and within 25% four times in five, though small ones can be far off."}, "notes": ["The gradients are for atoms at rest. Vzz is the tensor's principal value of largest size. A coupling is the size of eQVzz/h, for the isotope's tabulated quadrupole moment Q (Stone, IAEA, INDC(NDS)-0833, 2021). A site's number counts its element's sites in the structure's order.", "The remaining notes are on the crystal's structure and ground state.", "The gap of a halide in r²SCAN+rVV10 is typically 25 to 35% too narrow, by our tests."], "caution": "The crystal's structure or ground state is in some doubt; see the notes after the results.", "values": {"sites": {"Cs": {"Vzz_1e21_V_per_m2": -3.09, "asymmetry": 0.19, "isotope": "133Cs", "quadrupole_coupling_size_MHz": 0.256, "highest_NQR_line_MHz": 0.055}, "Al": {"Vzz_1e21_V_per_m2": -0.33, "asymmetry": 0.65, "isotope": "27Al", "quadrupole_coupling_size_MHz": 1.16, "highest_NQR_line_MHz": 0.326}, "Br1": {"Vzz_1e21_V_per_m2": 26.0, "asymmetry": 0.0, "Vzz_axis": "towards a neighbouring Al", "isotope": "79Br", "quadrupole_coupling_size_MHz": 194, "highest_NQR_line_MHz": 97.1}, "Br2": {"Vzz_1e21_V_per_m2": 28.3, "asymmetry": 0.0, "Vzz_axis": "towards a neighbouring Al", "isotope": "79Br", "quadrupole_coupling_size_MHz": 211, "highest_NQR_line_MHz": 105}, "Br3": {"Vzz_1e21_V_per_m2": 25.1, "asymmetry": 0.05, "Vzz_axis": "towards a neighbouring Al", "isotope": "79Br", "quadrupole_coupling_size_MHz": 188, "highest_NQR_line_MHz": 93.8}}}, "structure": {"cell": {"a": 12.082, "b": 7.404, "c": 9.791}, "sites": [["Cs", "4c", 0.1811, 0.25, 0.1731], ["Al", "4c", 0.0727, 0.25, 0.6926], ["Br", "4c", 0.2277, 0.25, 0.5555], ["Br", "4c", 0.4101, 0.25, 0.9291], ["Br", "8d", 0.0818, 0.0002, 0.8335]], "relaxed_in": "r²SCAN+rVV10", "starting_structure": "a measured one from the Crystallography Open Database"}, "ground_state": {"method": "r²SCAN+rVV10", "program": "dft", "energy_above_hull_meV_per_atom": 5, "magnetic_order": "none"}, "notes_on_the_results": {"notes": ["By Löwdin's projections, Br1's p orbital along the axis of Vzz holds 1.63 electrons, and the two across it 1.87 each on average; Br2's p orbital along the axis of Vzz holds 1.62 electrons, and the two across it 1.89 each on average; Br3's p orbital along the axis of Vzz holds 1.63 electrons, and the two across it 1.87 each on average. These counts move charge from anions to cations, so they compare only between sites with like neighbours, and to about 0.03 electron. In our tests such counts followed large changes of a gradient, but not always those of about 10%.", "The remaining notes are on the crystal's structure and ground state.", "The crystal lies 5 meV per atom above another structure of this formula, one built by analogy with a form of CsTlBr₄, in space group P2_12_12_1."]}, "run_times": {"this_property": ["r²SCAN+rVV10 single point with electric field gradients (24 atoms, 54 k-points): 12 s on 16 vCPUs (AMD EPYC).", "r²SCAN+rVV10 single point (24 atoms, 54 k-points): 19 s on 16 vCPUs (AMD EPYC).", "Together these used 8.3 vCPU-minutes."]}}